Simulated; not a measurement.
{"formula": "CoTe2O5", "space_group": "Pbcn", "property": "altermagnetism and spin splitting", "method": {"name": "r²SCAN+U (U = 2.3 eV on Co)", "program": "dft", "known_error": "Its classing of a given order agreed with a second analysis for all 137 antiferromagnets in our tests, so it is as sure as the calculated order and structure."}, "notes": ["The values leave out spin–orbit coupling.", "The remaining notes are on the crystal's structure and ground state.", "In our tests on oxides, the gap in r²SCAN with a U missed measured ones by 0.5 eV on average, and was about as often too wide as too narrow.", "r²SCAN+U can choose the wrong magnetic order, or give one to a crystal that really has none."], "caution": "The crystal's structure or ground state is in some doubt; see the notes after the results.", "structure": {"cell": {"a": 7.347, "b": 10.709, "c": 5.977}, "sites": [["Co", "4c", 0, 0.0613, 0.25], ["Te", "8d", 0.1338, 0.3467, 0.4899], ["O", "4c", 0, 0.4403, 0.25], ["O", "8d", 0.152, 0.0628, 0.9494], ["O", "8d", 0.1899, 0.2089, 0.3077]], "relaxed_in": "r²SCAN+U (U = 2.3 eV on Co)", "starting_structure": "a calculated one from the Materials Project"}, "values": {"is_altermagnet": false, "largest_spin_moment_within_a_sphere_μB": 2.64, "best_other_order_less_best_altermagnet_meV_per_magnetic_atom": -3.8}, "ground_state": {"method": "r²SCAN+U", "program": "dft", "energy_above_hull_meV_per_atom": 25, "magnetic_order": "antiferromagnetic"}, "notes_on_the_results": {"notes": ["In the calculated order, spins are opposed in all of the Co–Co pairs at 3.26 Å. The real crystal's pattern can be another.", "It isn't an altermagnet, since an inversion takes one spin's atoms to the other's, which makes the two spins' bands the same at every k-point. Of the orders that were searched, the best altermagnet lies 3.8 meV per Co higher. That compares the best order of each sort on the structure and k-points of the search's rougher runs, and so leaves out what each gains by relaxing.", "The remaining notes are on the crystal's structure and ground state.", "Another structure of this formula, one from the Materials Project in space group Pnma, lies 10 meV per atom below the crystal."]}}